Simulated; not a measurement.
{"formula": "SrIr2Zn9", "space_group": "I4_1/amd", "property": "optical response and colour of a metal", "method": {"name": "r²SCAN", "program": "dft", "known_error": "In our tests on 21 metals, its reflectance near 633 nm missed the measured one by 4 percentage points in the median, but by 19 to 28 in copper, TiN and AuAl₂, and in an earlier test by 38 in VN."}, "notes": ["The spectrum is that of independent particles, without local fields or spin–orbit coupling. The free electrons' damping isn't calculated, but taken as 0.1 eV. The transitions between bands are smeared by 0.1 eV, and their lifetimes, which would smooth peaks and dips, are left out.", "A reflectance is a flat surface's at normal incidence, and the colour is that of its mirror reflection in daylight. They and ε are means over polarisations. The film is free-standing and has that mean ε, and the sunlight is AM1.5G. The sphere is far smaller than the wavelength, and a value for a range is a mean over photon energy.", "The lowest plasmon is taken as the first energy at which ε₁ rises through zero with an ε₂ under 2, or under 5 if that zero is sharp. The strongest peak of energy loss can lie far higher. Over 8 eV ε₁ often grazes zero, so the plasmon can be many eV wide, and another zero could have counted. Its energy hasn't been tested against measurement."], "structure": {"origin_choice": 2, "cell": {"a": 10.55, "c": 6.94}, "sites": [["Sr", "4a", 0, 0.75, 0.125], ["Ir", "8d", 0, 0, 0.5], ["Zn", "4b", 0, 0.25, 0.375], ["Zn", "32i", 0.123, 0.0416, 0.1869]], "relaxed_in": "r²SCAN", "starting_structure": "a calculated one from the Alexandria database"}, "values": {"unscreened_plasma_energy_of_free_electrons_eV": 3.61, "least_unscreened_plasma_energy_over_polarisations_eV": 3.49, "polarisation_of_plasmon_and_onset": "none, as they are those of the mean ε", "lowest_plasmon_eV": 13.33, "interband_onset_eV": null, "reflectance_percent": {"450 nm": 58, "550 nm": 56, "633 nm": 61, "650 nm": 63}, "permittivity_at_633_nm": {"ε1": -7.5, "ε2": 16}, "interband_ε2": {"0.5 eV": 101, "0.75 eV": 65, "1 eV": 47, "1.25 eV": 29, "1.5 eV": 24, "2 eV": 16, "3 eV": 12, "5 eV": 5.4}, "plasmonic_quality_−ε1/ε2_at_633_nm": 0.46, "colour_CIELAB": {"L*": 80, "a*": 2, "b*": -1, "C*": 2}, "sunlight_absorbed_by_an_opaque_piece_percent": 34, "daylight_through_a_10_nm_film_percent": 26, "width_of_hyperbolic_range_eV": 0.0, "absorption_of_a_small_sphere_in_water_um2_per_um3": {"400 to 700 nm": 17, "700 to 1350 nm": 4.4}, "mean_interband_ε2_from_800_to_2500_nm": 49}, "ground_state": {"method": "r²SCAN", "program": "dft", "energy_above_hull_meV_per_atom": 0, "magnetic_order": "none"}, "notes_on_the_results": {"notes": ["The free electrons' plasma energy is 3.61 eV (3.5 across c and 3.8 along c). With the transitions between bands, the lowest plasmon lies at 13.33 eV, where the mean ε₁ rises through zero and ε₂, with the free electrons' part, is 1.2.", "The mean ε₂ of the transitions between bands is already over 1 at 0.3 eV, the lowest energy that is looked at, so no onset is given. A clear window, in which it stays under 1 just above the plasmon, is looked for only where the plasmon lies under 5 eV.", "At 633 nm, depending on the polarisation, it reflects 63% across c and 57% along c, a contrast of 6 points.", "The absorption of a small sphere of it in water has no strong, clear peak between 0.5 and 5 eV, but rises to 88 μm² per μm³ by 5 eV. The sphere's plasmon needs ε₁ near −3.5 and a small ε₂.", "From 1.36 eV to 1.50 eV, ε₁ is negative for one polarisation and positive for another. But to count as hyperbolic it has to be larger in size than ε₂ in both, and no such range is 0.05 eV wide. Within that stretch it comes nearest at 1.40 eV, where ε is −21 + 26i across c and 0.72 + 24i along c."]}, "run_times": {"this_property": ["r²SCAN single point with independent-particle optics (24 atoms, 160 k-points, 80-point k-mesh for the optics, 300 bands, k·p interpolation between the k-points): 4.7 min on 4 vCPUs (Intel Xeon)."]}}